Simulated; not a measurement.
{"formula": "MnAlF5", "space_group": "Cmcm", "property": "lattice thermal conductivity", "of": {"temperature_K": 300}, "method": {"name": "harmonic phonons by finite displacements in r²SCAN+U", "program": "Our DFT code for the forces and phonopy 4.13 for the interpolation, with our own scripts for the force constants and sums", "known_error": "In our tests of r²SCAN, 11 of 136 crystals with a measured structure had an imaginary mode, and in 7 crystals whose lowest mode was at 20i to 73i cm⁻¹, VASP's lay within 9 cm⁻¹ of it."}, "notes": ["Its magnetic state has less symmetry than its space group, as has any distortion that comes with it, which can split modes, and where it makes two kinds of one named point, the softer is listed.", "Wavevectors q are in the reciprocal axes of the conventional cell.", "The remaining notes are on the crystal's structure and ground state.", "In our tests on five chlorides and bromides, the gap in r²SCAN with a U was up to 1.5 eV too narrow. We have tested no fluoride, whose gap may be several eV too narrow.", "r²SCAN+U can choose the wrong magnetic order, or give one to a crystal that really has none."], "structure": {"cell": {"a": 3.59, "b": 9.897, "c": 9.52}, "sites": [["Mn", "4a", 0, 0, 0], ["Al", "4c", 0, 0.2952, 0.25], ["F", "4c", 0, 0.8079, 0.25], ["F", "8f", 0, 0.1712, 0.1165], ["F", "8f", 0, 0.4279, 0.1154]], "relaxed_in": "r²SCAN+U (U = 1.7 eV on Mn)", "starting_structure": "a measured one from the Crystallography Open Database"}, "values": {"conductivity_W_per_m_K": null}, "ground_state": {"method": "r²SCAN+U", "program": "our DFT code", "energy_above_hull_meV_per_atom": 12, "magnetic_order": "antiferromagnetic"}, "notes_on_the_results": {"notes": ["No conductivity was calculated, since the Boltzmann equation needs every phonon to be real.", "There are imaginary modes at 4 of the 8 wavevectors that were calculated. The lowest calculated mode is 34i cm⁻¹ at q = (1/2, 1/2, 0). It has 80% of its kinetic energy on F and 20% on Mn. F moves furthest. So the crystal would distort at 0 K, unless zero-point motion prevents it. Heat can make such a structure stable, which harmonic phonons can't show."]}, "run_times": {"this_property": ["Our DFT code, r²SCAN+U single point, 110 runs (spin-polarised): from 12 s (28 atoms, 40 k-points) to 44 s (56 atoms, 20 k-points) on 16 vCPUs (AMD EPYC), summing to 44 min.", "Our DFT code, PBEsol+U single point (28 atoms, 40 k-points, spin-polarised): 15 s on 4 vCPUs (AMD EPYC).", "Our DFT code, PBEsol+U single point (28 atoms, 108 k-points, spin-polarised): 13 s on 16 vCPUs (AMD EPYC).", "Our DFT code, PBEsol+U relaxation (28 atoms, 40 k-points, spin-polarised, 6 steps): 7 s on 16 vCPUs (AMD EPYC).", "Our DFT code, PBEsol+U single point with band energies, 2 runs (28 atoms, 108 k-points, spin-polarised): 13 s (bands at 5 k-points) and 22 s (bands at 92 k-points) on 16 vCPUs (AMD EPYC).", "Our DFT code, PBEsol+U DFPT permittivity and Born charges with their ground state (28 atoms, 36 k-points, spin-polarised): 4.0 min on 16 vCPUs (AMD EPYC).", "phonopy, phonon spectrum and thermal properties from given force constants (14 atoms): 11 s on 4 vCPUs (Intel Xeon).", "phonopy, phonon density of states from given force constants (14 atoms): 4 s on 4 vCPUs (Intel Xeon).", "Together these used 13 vCPU-hours."]}}